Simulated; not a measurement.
{"formula": "K2Ti2O3Se2", "space_group": "C2/m", "property": "relaxed structure and formation energy", "method": {"name": "r²SCAN", "program": "dft", "known_error": "On oxides and halides in our tests, it missed measured formation enthalpies by 0.07 eV per atom and volumes by 1% on average. Its competing phases and elements may have used any of our builds. Put on one zero, their energies agreed within 0.13 meV per atom in nine of ten, but about one magnetic run in fifty ended in another state."}, "notes": ["A learned potential took the relaxation's first steps, and DFT finished it. No distortion of lower symmetry was looked for, except any that an order of spins or orbitals brings, so the crystal may be unstable against one.", "The hull is built from a list of measured and predicted phases of these elements, in the same method. Most of those were relaxed by a learned potential and then loosely by DFT, which in a few left the potential's cell as it was.", "In our tests the cohesive energies of 22 transition metals missed by 0.4 eV per atom on average, and a compound carries its elements' errors in proportion.", "A label such as O1 counts that element's sites, in the structure's order.", "Our list of phases has no other structure of this formula, so none was compared.", "The gap in r²SCAN is typically 20 to 30% too narrow, by our tests."], "structure": {"cell": {"a": 11.498, "b": 3.844, "c": 8.314, "beta": 96.51}, "sites": [["K", "4i", 0.4129, 0, 0.6926], ["Ti", "4i", 0.1507, 0, 0.935], ["O", "2a", 0, 0, 0], ["O", "4i", 0.3204, 0, 0.0138], ["Se", "4i", 0.1349, 0, 0.6541]], "relaxed_in": "r²SCAN", "before_relaxation": {"source": "a calculated one, made by putting other elements into a structure from the Materials Project or the Crystallography Open Database and relaxing it with the learned potential PET-OMat", "space_group": "C2/m", "cell": {"a": 11.608, "b": 3.875, "c": 8.474, "beta": 96.35}, "sites": [["K", "4i", 0.4102, 0, 0.6881], ["Ti", "4i", 0.1502, 0, 0.9353], ["O", "2a", 0, 0, 0], ["O", "4i", 0.3202, 0, 0.0121], ["Se", "4i", 0.1324, 0, 0.6575]]}}, "values": {"formation_energy_eV_per_atom": -2.347, "energy_above_hull_meV_per_atom": 60, "cohesive_energy_eV_per_atom": 5.09, "band_gap_eV": 1.63, "gap_is_direct": false, "least_direct_gap_eV": 1.77, "density_g_per_cm3": 3.46, "volume_Å3_per_atom": 20.28, "magnetic_order": "none", "dimensions_of_bonding": 3, "is_polar": false, "nearest_neighbours_Å": {"Ti–O": 1.87, "Ti–Se": 2.32, "K–O": 2.98}, "neighbours": {"K": "3 O (1 at 2.98 and 2 at 3.26 Å) and 5 Se (1 at 3.18, 2 at 3.24 and 2 at 3.46 Å) [1 more O at 3.70 Å]", "Ti": "4 O (1 at 1.87 and 3 at 1.99 Å) and 1 Se at 2.32 Å [TiO₄Se square pyramid]", "O1": "2 Ti at 1.87 Å (180° apart) and 4 K at 3.26 Å", "O2": "3 Ti at 1.99 Å and 1 K at 2.98 Å", "Se": "1 Ti at 2.32 Å and 5 K (1 at 3.18, 2 at 3.24 and 2 at 3.46 Å)"}, "shortest_distances_of_other_pairs_Å": {"Ti–Ti": 3.09, "K–Ti": 3.74, "K–K": 3.84}, "lowest_mixture_of_other_formulas": [{"formula": "K6Ti2OSe6", "space_group": "P2_1/c", "share_of_atoms": 0.556, "formation_energy_eV_per_atom": -1.67, "structure_is_by_analogy": true}, {"formula": "TiO2", "space_group": "I4_1/amd", "share_of_atoms": 0.444, "formation_energy_eV_per_atom": -3.326, "structure_is_from": "the Materials Project"}], "energy_above_that_mixture_meV_per_atom": 60}, "notes_on_the_results": {"notes": ["Through its 4 O and 1 Se, Ti shares edges with 2 Ti, and corners with 3 Ti (Ti–O–Ti 150 to 180°). That count leaves out K.", "The formation energy is relative to bcc K, ω-Ti (lower in r²SCAN than its usual form), O₂ molecules and trigonal Se.", "The TiO₂ in the mixture lies 14 meV per atom below its usual form, which is in space group P4_2/mnm (COD 9001681).", "No moments survive from a start with parallel spins.", "The band gap is indirect, from the zone-boundary point k = (1, 0, −0.5) to the zone-boundary point k = (0, 0, 0.5). The least direct gap lies at a point near k = (0.39, 0, −0.44). Here k is in the reciprocal axes of the conventional cell."]}, "run_times": {"relaxation_and_ground_state": ["The learned potential PET-MAD, first guess at the structure, which DFT may not use (9 atoms): 16 s on 4 vCPUs (AMD EPYC).", "r²SCAN single point, 2 runs (9 atoms): 9 s (240 k-points) and 12 s (48 k-points, spin-polarised) on 4 vCPUs (AMD EPYC).", "r²SCAN relaxation (9 atoms, 48 k-points, 6 steps): 33 s on 4 vCPUs (AMD EPYC 7R43).", "r²SCAN single point with band energies, 3 runs (9 atoms, 48 k-points): from 7 s (bands at 10 k-points) to 19 s (bands at 113 k-points) on 4 vCPUs (Intel Xeon), summing to 35 s.", "Together these used 7.0 vCPU-minutes."]}}